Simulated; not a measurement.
{"formula": "YMnW2O8", "space_group": "P1", "property": "orbital make-up of the electronic states", "method": {"name": "r²SCAN+U (U = 1.7 eV on Mn and 3 eV on W), with Löwdin's projections of the states", "program": "our DFT code", "known_error": "In our tests on eleven compounds of Cr to Ni, VASP's U, which acts on other orbitals than our DFT code's, gave the d states 1 to 9 points more of the valence edge, in one made the lowest empty state another band's, and moved the d states' centre up by up to 0.4 eV and the anion's p down by up to 0.6 in the five where those were compared, while another choice of orbitals often changes a share by 10 to 60% of itself."}, "notes": ["Our DFT code projects the states on free atoms' orbitals, made orthogonal by Löwdin's method, and our own script averages over energy, so counts and shares are approximate.", "A shell's centre is the mean energy of the middle 80% of its filled states, over all its element's atoms, and its marks are the means around their 10% and 90% points. Its count includes its share of the bonds, so a formally empty shell has one too.", "What a shell has below the lowest energy that is counted, as in the 2s bands of N, O and F, is left out, so its count can be short.", "Energies are from the valence-band top, and states are counted down to −12 eV. A shell may have gaps between its marks, so its centre is a mean and needn't be a level. Weight in a distant band can pull a mark far out, and the centre too.", "The U lowers the filled states of the shell that it acts on and raises the empty ones, so these figures depend on its size.", "The shares of the highest filled and the lowest empty state are means over any states that are degenerate with them. Those within 0.3 eV can differ, since a flatter band nearby can outweigh that state.", "The rest of the states lies in shells that aren't named, such as most elements' outer s, or in no orbital, as between the atoms. Most metals' empty p shells aren't projected on, so their neighbours' counts and shares take in part of that weight.", "The d shell of Y is wide enough to take in part of the neighbours' states, so its weight in the filled states can be too high.", "These states are calculated without spin–orbit coupling, which would split W 5d.", "The remaining notes are on the crystal's structure and ground state.", "The gap in r²SCAN+U may be too narrow, but a U on Mo or W can also open a gap in a crystal that is really a metal.", "The magnetic orders were compared without spin–orbit coupling, which is strong on W, and can change which is lowest.", "r²SCAN+U can choose the wrong magnetic order, or give one to a crystal that really has none."], "caution": "The crystal's structure or ground state is in some doubt; see the notes after the results.", "values": {"filled_shells": {"Y 4d": {"electrons_per_atom": 1.1, "centre_eV": -5.07, "lower_mark_eV": -7.0, "upper_mark_eV": -2.9}, "Mn 3d": {"electrons_per_atom": 5.2, "centre_eV": -3.31, "lower_mark_eV": -5.7, "upper_mark_eV": -1.5}, "W 5d": {"electrons_per_atom": 3.1, "centre_eV": -5.71, "lower_mark_eV": -7.3, "upper_mark_eV": -1.7}, "O 2p": {"electrons_per_atom": 4.9, "centre_eV": -4.46, "lower_mark_eV": -6.9, "upper_mark_eV": -2.6}}, "shares_within_0.3_eV_of_the_valence_band_top_percent": {"W 5d": 56, "O 2p": 36, "Mn 3d": 3, "Y 4d": 2, "the rest": 4}, "shares_within_0.3_eV_of_the_conduction_band_bottom_percent": {"W 5d": 65, "O 2p": 23, "Y 4d": 5, "Mn 3d": 2, "the rest": 5}, "shares_of_the_highest_filled_state_percent": {"W 5d": 56, "O 2p": 36, "Mn 3d": 3, "Y 4d": 2, "the rest": 3}, "shares_of_the_lowest_empty_state_percent": {"W 5d": 69, "O 2p": 18, "Y 4d": 7, "Mn 3d": 2, "the rest": 5}}, "structure": {"cell": {"a": 5.148, "b": 5.76, "c": 6.102, "alpha": 67.38, "beta": 65.44, "gamma": 87.18}, "sites": [["Y", "1a", 0, 0, 0], ["Mn", "1a", 0.5315, 0.6026, 0.9559], ["W", "1a", 0.2517, 0.6356, 0.5302], ["W", "1a", 0.784, 0.2951, 0.5034], ["O", "1a", 0.18, 0.4208, 0.3323], ["O", "1a", 0.2509, 0.904, 0.2599], ["O", "1a", 0.2579, 0.7501, 0.7867], ["O", "1a", 0.3818, 0.2985, 0.7214], ["O", "1a", 0.696, 0.6463, 0.3257], ["O", "1a", 0.7601, 0.1862, 0.2796], ["O", "1a", 0.7714, -0.0145, 0.759], ["O", "1a", 0.8632, 0.4446, 0.7592]], "relaxed_in": "r²SCAN+U (U = 1.7 eV on Mn and 3 eV on W)", "starting_structure": "a calculated one from the Alexandria database"}, "ground_state": {"method": "r²SCAN+U", "program": "our DFT code", "energy_above_hull_meV_per_atom": 70, "magnetic_order": "antiferromagnetic", "kind_of_order_is_decided_in_this_method": false}, "notes_on_the_results": {"notes": ["The remaining notes are on the crystal's structure and ground state.", "The magnetic order is undecided, since the lowest states are too close to rank with confidence.", "The gap depends on the order: in r²SCAN+U and on the same k-points, another state, with a net moment of 4.0 μB per formula unit, has a gap that is 0.06 eV narrower.", "The electrons with a U may settle in several states, and this is the lowest that a search found in this cell."]}, "run_times": {"this_property": ["Our DFT code, r²SCAN+U single point with density of states (24 atoms, 90 k-points, 720-point k-mesh for the density of states, spin-polarised): 4.8 min on 16 vCPUs (AMD EPYC)."]}}